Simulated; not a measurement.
{"formula": "WSe2", "space_group": "P6_3/mmc", "property": "a dopant's or impurity's charge states, levels and formation energy", "of": {"defect": "Nb on W's site"}, "series": ["Guests on W's site in WSe2 (P6_3/mmc)", "Nb on W's site in different crystals"], "results": {"r²SCAN+rVV10": {"method": {"name": "r²SCAN+rVV10 supercell at one k-point, searched from several starting structures in PBEsol, corrected for its size, and set against HSE06's band edges, with the energies of the states that are stable or nearly so from a larger supercell of 114 atoms at four k-points", "program": "VASP 6.6.1 for the supercells and the alignment of the band edges, and our DFT code for the host's permittivities, gap in HSE06 and competing phases, with our own scripts for the search, the relaxations and the size correction", "known_error": "As it's run here, against 33 measured levels of 4d and 5d metals on a site (21 in Si or Ge), this method was 0.18 eV off on average, or 14% of the gap (35% at worst), and mostly too high, where guessing mid-gap is 26% off. Any that it didn't find in the gap (5) count as at its edge. That passed our mark. As it's run here, 16 levels of single donors were 0.12 eV from measured ones on average, or 39% of their mean depth. It gave no value for 4 more, which may be the harder ones. The tests of the method as it's run here weren't blind: the calculation, and our rules for which values count, were refined after results on those cases had been seen, though nothing was fitted to them. With earlier builds and no larger supercell, a blind test missed our pass mark on 20 donors, whose depths were 0.15 eV from measured ones on average (75% of the mean depth). Formation energies were checked only for 8 interstitial 3d metals in Si, and were 0.43 eV (16%) from measured ones on average, and mostly too low.", "formation_energies": "They are VASP's, all raised by 0.03 eV, which is our DFT code's difference from it on single points at a charge of −1, each with its own elements. That is because VASP's PAW files here are lighter."}, "values": {"host_band_gap_in_HSE06_eV": 1.5, "stable_charges": [0, -1], "further_charges_may_be_stable": true, "transition_levels": [{"charges": "0/-1", "rests_on": "a hydrogen-like model with r²SCAN's band mass", "above_valence_band_eV": 0.09, "below_conduction_band_eV": 1.41, "kind": "shallow acceptor"}], "formation_energy_with_fermi_level_at_valence_band_top_eV": {"0": 0.22, "-1": 0.31}, "formation_energy_with_fermi_level_in_mid_gap_eV": -0.44, "growth_for_these_energies": {"favours_the_defect": "most", "chemical_potentials_from_elements_at_0_K_eV": {"Nb": -1.6, "W": -0.42}, "in_equilibrium_with": ["solid NbSe₂ from the Materials Project"]}}, "bader_charges": {"method": "Bader's partition of r²SCAN+rVV10's density in our DFT code, on VASP's structures and spins, in units of e. They are usually much smaller than formal charges.", "by_the_cell's_charge": {"−1": {"guest": 1.47, "atom_that_it_replaces": 1.18, "nearest_neighbours": [{"element": "Se", "count": 6, "mean_charge": -0.67, "in_the_perfect_crystal": -0.59}]}}}, "second_code": {"method": "Our DFT code repeated the stable states in r²SCAN+rVV10 as single points on VASP's structures and spins, with its own PAW files and its own energies of the elements. It then searched each for a lower electronic state, with the spin free and the atoms held. The structures, the band edges, any change in a larger supercell and any hydrogen-like estimate are taken from the first calculation, so those aren't checked.", "formation_energy_from_the_elements_in_mid_gap": {"VASP_eV": -1.66, "dft_eV": -1.63, "difference_as_percent": 1.8}, "search_by_charge": {"−1": "It found no state more than 0.05 eV lower."}}}, "HSE06": {"method": {"name": "HSE06 supercell at one k-point, with the atoms relaxed from where r²SCAN+rVV10 left them after a search in PBEsol, and corrected for its size, with r²SCAN+rVV10's changes of energy in a larger supercell of 114 atoms at four k-points", "program": "Our DFT code, after the semilocal runs in VASP 6.6.1, with our own scripts for the search, the relaxations and the size correction", "known_error": "As it's run here, against 33 measured levels of 4d and 5d metals on a site (21 in Si or Ge), this method was 0.12 eV off on average, or 10% of the gap (32% at worst), and mostly too high, where guessing mid-gap is 26% off. Any that it didn't find in the gap (6) count as at its edge. That passed our mark. As it's run here, 19 levels of single donors were 0.10 eV from measured ones on average, or 32% of their mean depth. It gave no value for 1 more, which may be the harder ones. The tests of the method as it's run here weren't blind: the calculation, and our rules for which values count, were refined after results on those cases had been seen, though nothing was fitted to them. With an earlier build of VASP, no larger supercell and the atoms held, a blind test missed our pass mark on 20 donors, whose depths were 0.13 eV from measured ones on average (59% of the mean depth)."}, "values": {"host_band_gap_eV": 1.51, "stable_charges": [0, -1], "transition_levels": [{"charges": "0/-1", "rests_on": "a hydrogen-like model with r²SCAN's band mass", "above_valence_band_eV": 0.09, "below_conduction_band_eV": 1.42, "kind": "shallow acceptor"}]}}, "DD-RSH-CAM": {"method": {"name": "DD-RSH-CAM supercell at one k-point, with the atoms relaxed from where r²SCAN+rVV10 left them after a search in PBEsol, and corrected for its size, with r²SCAN+rVV10's changes of energy in a larger supercell of 114 atoms at four k-points", "program": "Our DFT code, after the semilocal runs in VASP 6.6.1, with our own scripts for the search, the relaxations and the size correction", "known_error": "As it's run here, against 31 measured levels of 4d and 5d metals on a site (21 in Si or Ge), this method was 0.17 eV off on average, or 13% of the gap (32% at worst), and mostly too high, where guessing mid-gap is 25% off. Any that it didn't find in the gap (6) count as at its edge. That passed our mark. It gave no value for 2 more. As it's run here, 20 levels of single donors were 0.15 eV from measured ones on average, or 50% of their mean depth, and mostly too deep. The tests of the method as it's run here weren't blind: the calculation, and our rules for which values count, were refined after results on those cases had been seen, though nothing was fitted to them. With an earlier build of VASP, no larger supercell and the atoms held, a blind test missed our pass mark on 17 donors, whose depths were 0.19 eV from measured ones on average (79% of the mean depth)."}, "values": {"host_band_gap_eV": 1.51, "stable_charges": [0, -1], "transition_levels": [{"charges": "0/-1", "above_valence_band_eV": 0.14, "below_conduction_band_eV": 1.37, "doubt": "Its hole may be widely spread, which in so small a cell makes it too deep"}]}}}, "agreement": "The functionals r²SCAN+rVV10, HSE06 and DD-RSH-CAM agree that this defect can turn negative (an acceptor level), and that it is stable at a charge of 0 and −1. A level counts here however deep it is, and needn't dope the crystal. Further charges may be stable in r²SCAN+rVV10. The one level that can be compared is (0/−1): r²SCAN+rVV10, HSE06 and DD-RSH-CAM put it 6%, 6% and 9% of the way up their gaps, and differ by 3% of the gap. In r²SCAN+rVV10 and HSE06 it is taken as shallow, with a hydrogen-like model's depth. These results aren't independent: the hybrids start from r²SCAN+rVV10's structures and spins, or from each other's, and try no other charge, and r²SCAN+rVV10 takes HSE06's band edges.", "formation_energy_from_the_elements_in_mid_gap": {"about": "The guest comes from its element at 0 K, and any atom that it replaces returns to its own, so no compound limits their chemical potentials. The Fermi level is in the middle of HSE06's gap, and each method has its own lowest charge there. The elements have r²SCAN's structures and magnetic orders in each method, but for weak moments and moves worth under 0.05 eV, and any change that r²SCAN found in a larger supercell is added in each. Unless it's noted otherwise, the r²SCAN and rev-vdW-DF2 values are VASP's, shifted by our DFT code's difference from it on single points in r²SCAN. The HSE06 value comes from the same code and supercells as its levels, with no dispersion forces. The rev-vdW-DF2 value comes from single points in VASP on r²SCAN's structures and spins, at each charge within 0.5 eV of the lowest in r²SCAN. HSE06's and rev-vdW-DF2's formation energies haven't been checked against measurements. HSE06's value rests on elemental Nb and W, and a hybrid is poorly suited to a metal with partly filled d bands.", "r²SCAN+rVV10": {"program": "VASP, shifted towards our DFT code", "charge": -1, "energy_eV": -1.63}, "HSE06": {"program": "our DFT code", "charge": -1, "energy_eV": -1.71, "by_charge_with_fermi_level_at_valence_band_top_eV": {"−1": -0.95}}, "rev-vdW-DF2": {"program": "VASP, shifted towards our DFT code", "charge": -1, "energy_eV": -1.41}, "agreement": {"on_the_sign": "they agree", "spread_eV": 0.3, "spread_as_percent_of_the_mean_size": 19}}, "explaining_quantities": {"about": "These are for the first supercell, and the charges that came out stable, except those whose energy is only an estimate. Each functional relaxes from the last one's structure, and stops once it's predicted to gain under 8 meV more (16 in r²SCAN, after its first step), so distances may be a few hundredths of an Å off its own minimum, or still the last one's. One k-point can split bonds that should be equal, by as much as 6% for a soft centre in a narrow gap, and so a splitting of that size doesn't show a real distortion. A guest's move off its site may be false too. Orbitals are Kohn–Sham ones at the supercell's one k-point, which misses the band edges, and count from that functional's own valence-band top with no correction for the cell's charge, so they aren't transition levels. The nearest atoms needn't all be bonded.", "host_band_edges_on_r²SCAN+rVV10's_structure_with_the_mean_potentials_aligned": {"r²SCAN+rVV10": {"valence_band_top_eV": 0.0, "conduction_band_bottom_eV": 1.12}, "HSE06": {"valence_band_top_eV": -0.2, "conduction_band_bottom_eV": 1.3}}, "host_static_permittivity_in_r²SCAN_principal_values": [6.3, 14.6, 14.6], "r²SCAN+rVV10": {"moments_and_shares": "within VASP's atomic spheres", "nearest_atoms_of_the_replaced_atom_Å": {"Se": [2.52, 2.52, 2.53, 2.53, 2.53, 2.53]}, "by_charge": {"-1": {"no_atom_moved_in_this_functional": true, "nearest_atoms_Å": {"Se": [2.56, 2.56, 2.57, 2.57, 2.57, 2.57]}, "guest_off_its_site_Å": 0.0, "largest_move_of_a_host_atom_Å": 0.04, "the_cell's_moment_μB": 0, "highest_filled_orbital": {"eV": 0.02, "percent_on_the_guest": 8}, "lowest_empty_orbital": {"eV": 1.53, "percent_on_the_guest": 1}}}}, "HSE06": {"moments_and_shares": "Hirshfeld's and Voronoi's, in our DFT code", "nearest_atoms_of_the_replaced_atom_Å": {"Se": [2.52, 2.52, 2.52, 2.52, 2.52, 2.52]}, "by_charge": {"-1": {"no_atom_moved_in_this_functional": true, "nearest_atoms_Å": {"Se": [2.55, 2.55, 2.56, 2.56, 2.56, 2.57]}, "guest_off_its_site_Å": 0.0, "largest_move_of_a_host_atom_Å": 0.04, "the_cell's_moment_μB": 0, "highest_filled_orbital": {"eV": 0.0, "percent_on_the_guest": 8}, "lowest_empty_orbital": {"eV": 1.95, "percent_on_the_guest": 1}}}}, "DD-RSH-CAM": {"moments_and_shares": "Hirshfeld's and Voronoi's, in our DFT code", "nearest_atoms_of_the_replaced_atom_Å": {"Se": [2.52, 2.52, 2.52, 2.52, 2.52, 2.52]}, "by_charge": {"0": {"no_atom_moved_in_this_functional": true, "nearest_atoms_Å": {"Se": [2.55, 2.55, 2.56, 2.56, 2.56, 2.56]}, "guest_off_its_site_Å": 0.01, "largest_move_of_a_host_atom_Å": 0.04, "the_cell's_moment_μB": 1, "moment_on_the_guest_μB": 0.09, "highest_filled_orbital": {"eV": -0.21, "percent_on_the_guest": 6}, "lowest_empty_orbital": {"eV": 0.26, "percent_on_the_guest": 8}}, "-1": {"no_atom_moved_in_this_functional": true, "nearest_atoms_Å": {"Se": [2.55, 2.55, 2.56, 2.56, 2.56, 2.57]}, "guest_off_its_site_Å": 0.0, "largest_move_of_a_host_atom_Å": 0.04, "the_cell's_moment_μB": 0, "highest_filled_orbital": {"eV": 0.01, "percent_on_the_guest": 8}, "lowest_empty_orbital": {"eV": 1.95, "percent_on_the_guest": 1}}}}}, "structure": {"host": {"relaxed_in": "r²SCAN+rVV10", "relaxed_by": "our DFT code", "cell": {"a": 3.3, "c": 13.151}, "sites": [["W", "2c", "1/3", "2/3", 0.25], ["Se", "4f", "1/3", "2/3", 0.6234]], "starting_structure": "a measured one from the Crystallography Open Database"}, "defect_in_r²SCAN+rVV10": {"supercell_vectors_Å": [[9.9, 0.0, 0.0], [4.95, 8.574, 0.0], [0.0, 0.0, 13.151]], "the_16_nearest_atoms_from_the_guest_by_charge_Å": {"-1": [["Se", -1.67, -0.96, 1.68], ["Se", -1.67, -0.96, -1.68], ["Se", 1.69, -0.96, -1.68], ["Se", 0.01, 1.95, 1.68], ["Se", 1.69, -0.96, 1.68], ["Se", 0.01, 1.95, -1.68], ["W", 1.66, -2.85, 0.0], ["W", -1.66, -2.86, 0.0], ["W", -1.64, 2.87, 0.0], ["W", -3.31, 0.0, 0.0], ["W", 3.31, -0.01, 0.0], ["W", 1.65, 2.87, 0.0], ["Se", 0.01, -3.8, -1.65], ["Se", 0.01, -3.8, 1.65], ["Se", -3.29, 1.91, 1.65], ["Se", -3.29, 1.91, -1.66]]}}}, "notes": {"on all the methods": ["Charges from +1 to −1 were calculated, in a supercell of 54 atoms whose images lie 9.9 Å apart. There, at one mean-value k-point, away from Γ, VASP relaxed 32 defect structures with PBEsol, and then, with r²SCAN+rVV10, the best at each charge that the defect held. A relaxation stops, often at its first step in the second functional, once it is predicted to gain under 4 meV more in the first or 8 meV in the second (16 after its first step), and that gain is counted. One that runs out of steps may have up to 50 meV left. The size correction (after Kumagai and Oba) uses a static permittivity of 6.4 to 14.6 by axis. That correction takes the crystal as uniform, and served for the search's comparisons of sites, structures and spins in PBEsol and r²SCAN+rVV10, and for relaxation energies. For the formation energies and levels it was then replaced, in each functional and supercell, by a like correction for a Gaussian charge in a stack of dielectric slabs, one for each layer, with 0.7 Å of vacuum between them and the same overall permittivities. That includes a dipole across the nearest gap between layers, whose size was matched to the far atoms' potentials. None of the tests against measurements used the slabs. Of the structures in PBEsol, 20 began from random distortions, at charges of +1, 0 and −1, and ten of these came to no usable end. Where PBEsol left other forms near the best there, the lowest few were relaxed in r²SCAN+rVV10 too. That stage found no clearly lower state that is counted. That gave a lower state, in the first supercell by 0.19 eV at +1 (from 2 to 0 μB).", "Only the nearest neighbours are listed, so longer bonds may be left out.", "Every value leaves out spin–orbit coupling, which in r²SCAN+rVV10 narrows the host's gap by 0.08 eV (7%).", "The host was relaxed with its symmetry kept. On a coarser k-mesh that both codes took, VASP's gap with the supercell's PAW files differs from our DFT code's in HSE06 by +0.019 eV (+1.3%), and in DD-RSH-CAM by +0.040 eV (+2.7%).", "DD-RSH-CAM's share of exact exchange comes from the electronic permittivity in r²SCAN, and wasn't made self-consistent. Fitted to the screening in the random-phase approximation on r²SCAN's bands, its inverse range is 1.36 Å⁻¹.", "The search can still miss a lower structure. In 91 settled defects of a random sample, twelve further random starting structures at each charge that they held lowered the least energy at some Fermi level by over 0.1 eV in 11, in r²SCAN's first supercell. The median of those falls was 0.4 eV (17% of the gap), and the largest 1.9 eV. Counting unstable charges too, 27 of 424 states fell by over 0.1 eV. This record's values include no such further random structures.", "To scale any error here, 0.1 eV is 6.7% of this crystal's gap in HSE06. The tests and other runs of ours that the methods' notes cite mostly used earlier builds of the programs."], "on r²SCAN+rVV10": ["Aligned by the mean electrostatic potential, HSE06's valence-band top lies 0.20 eV below r²SCAN+rVV10's, and its conduction-band bottom 0.18 eV above r²SCAN+rVV10's, whose gap is 1.12 eV with the supercell's settings. Unless it is said below, a deep level stays put while those edges move, so its depth changes by that edge's shift.", "With r²SCAN+rVV10, VASP also relaxed the states that are stable or nearly so in a larger supercell, of 114 atoms whose images lie 14.4 Å apart, and corrected them likewise. That changed their energies by −0.12 eV at +1, −0.05 eV at 0 and −0.02 eV at −1. In that cell they and the perfect crystal were last relaxed with four k-points in place of one, which by itself changed their energies by up to 0.01 eV, except that a state with a trapped or a widely spread carrier kept one, and takes that change from a state without it. The results include those changes, while the structures are the first cell's. Any other charge takes the change of the nearest one that was repeated. Counting from the valence-band top, the first cell alone gave (0/−1) shallow, about 0.093 eV from the valence-band top by a hydrogen-like model.", "The level (0/−1) is shallow: no deeper state of its hole was found by a search that began in PBEsol, and a hydrogen-like model with a calculated band mass of 0.84 free-electron masses binds it by roughly 0.093 eV.", "At a charge of −1, it has 6 Se at 2.57 Å, where W had 6 Se at 2.53 Å.", "Each layer's mean position in its plane was held, since in a supercell one defect can make whole layers slide, as it couldn't in a large crystal. Where Nb has a partly filled d or f shell, its levels are less sure, since r²SCAN misplaces such a shell. At a charge of +1 the defect misses being stable only because an empty level with a wide orbital is taken to move with the valence-band top. If that level is really the defect's own, the defect may turn positive in the gap after all.", "With the Fermi level at the valence-band top, the formation energy is 0.54 eV at a charge of +1. By these runs that charge is never stable, and in a larger cell the defect may not keep it.", "With the Fermi level less than 1.19 eV below the conduction-band bottom its energy is below zero, so it would form until it had pushed the Fermi level back.", "The chemical potentials rest on energies at 0 K in r²SCAN+rVV10, by our DFT code, of the elements, the host and any competing phases, each relaxed within its symmetry and searched for lower magnetic states in small cells. Those phases were picked from lists of known and predicted crystals by earlier calculations and learned potentials' estimates, so one may have been missed. Unmeasured cells that seem to be only the host with a little of the guest weren't counted.", "The formation energy depends only on the difference between the two chemical potentials, and other pairs may give the same."], "on HSE06": ["Our DFT code then relaxed the perfect cell and four of the defect's structures in HSE06, on the same lattice but without dispersion forces. The perfect cell's atoms moved by up to 0.01 Å, which gained 0.03 eV, and the defect's structures were given the same moves beforehand. The valence-band top and the gap of 1.51 eV are HSE06's by our DFT code for the crystal's own cell, whose atoms were relaxed likewise, but on a k-mesh and with its symmetry kept. That widened the gap by 0.01 eV.", "At each structure's end our DFT code searched for a lower electronic state, with the net spin free. The atoms were held in that search, so it can miss a state that is lower only once they have moved. For the states that count it found none more than 0.03 eV lower.", "With r²SCAN+rVV10, VASP also relaxed the states that are stable or nearly so in a larger supercell, of 114 atoms whose images lie 14.4 Å apart, and corrected them likewise. That changed their energies by −0.12 eV at +1, −0.05 eV at 0 and −0.02 eV at −1. In that cell they and the perfect crystal were last relaxed with four k-points in place of one, which by itself changed their energies by up to 0.01 eV, except that a state with a trapped or a widely spread carrier kept one, and takes that change from a state without it. HSE06 wasn't run in that cell, and its energies at those charges are given the same changes. Any other charge takes the change of the nearest one that was repeated.", "As the Fermi level rises through the gap, the defect's charge goes from 0 to −1. (0/−1) is shallow: no deeper state of its hole was found, and a hydrogen-like model with a calculated band mass of 0.84 free-electron masses binds it by roughly 0.093 eV. No positive state was found to be stable in the gap (though the crossing (+1/−1) lies only 0.04 eV inside the valence band).", "Counting from the valence-band top, the study from r²SCAN+rVV10's energies, in HSE06's gap of 1.50 eV on r²SCAN's structure, has (0/−1) shallow, about 0.093 eV from the valence-band top by a hydrogen-like model.", "At a charge of −1, it has 6 Se at 2.56 Å, where W had 6 Se at 2.52 Å.", "The defect's own relaxation in HSE06 gained 0.00 eV at +1, 0.00 eV at 0 and 0.00 eV at −1.", "Each layer's mean position in its plane was held, since in a supercell one defect can make whole layers slide, as it couldn't in a large crystal. Where Nb has a partly filled d or f shell, its levels are less sure, since its starting structures and spins come from semilocal functionals, and a hybrid too can misplace such a shell.", "A shallow level's depth isn't the hybrid's own, since the model takes the mass and permittivity that the study in r²SCAN used."], "on DD-RSH-CAM": ["Our DFT code then relaxed the perfect cell and four of the defect's structures in DD-RSH-CAM, on the same lattice but without dispersion forces. The perfect cell's atoms moved by up to 0.01 Å, which gained 0.02 eV, and the defect's structures were given the same moves beforehand. The valence-band top and the gap of 1.51 eV are DD-RSH-CAM's by our DFT code for the crystal's own cell, whose atoms were relaxed likewise, but on a k-mesh and with its symmetry kept. That widened the gap by 0.01 eV. DD-RSH-CAM's share of exact exchange falls from 100% at short range to 8% at long range, which is the inverse of the crystal's electronic permittivity, and is half way between at 0.4 Å. Where a band edge is made of d levels whose shell isn't full, DD-RSH-CAM's gap can be far too wide: by 1 to 3 eV in the monoxides from MnO to NiO (Liu et al., 2020, J. Phys.: Condens. Matter 32, 015502). In our tests it is 0.7 eV too wide in TiO₂, whose shell is empty, and in LiCoO₂, whose cobalt has no moment, it is 6.5 eV where HSE06 gives 4.2.", "A carrier is widely spread in the hybrid. In so small a cell such a hole's exchange with itself and the size correction tend to make its level too deep, and it may really be shallow.", "At each structure's end our DFT code searched for a lower electronic state, with the net spin free. The atoms were held in that search, so it can miss a state that is lower only once they have moved. For the states that count it found none more than 0.03 eV lower.", "With r²SCAN+rVV10, VASP also relaxed the states that are stable or nearly so in a larger supercell, of 114 atoms whose images lie 14.4 Å apart, and corrected them likewise. That changed their energies by −0.12 eV at +1, −0.05 eV at 0 and −0.02 eV at −1. In that cell they and the perfect crystal were last relaxed with four k-points in place of one, which by itself changed their energies by up to 0.01 eV, except that a state with a trapped or a widely spread carrier kept one, and takes that change from a state without it. DD-RSH-CAM wasn't run in that cell, and its energies at those charges are given the same changes. Any other charge takes the change of the nearest one that was repeated.", "As the Fermi level rises through the gap, the defect's charge goes from 0 to −1. (0/−1) lies 0.14 eV above the valence-band top and 1.37 eV below the conduction-band bottom. No positive state was found to be stable in the gap (though the crossing (+1/0) lies only 0.10 eV inside the valence band).", "Counting from the valence-band top, the study from r²SCAN+rVV10's energies, in HSE06's gap of 1.5 eV, has (0/−1) shallow, about 0.093 eV from the valence-band top by a hydrogen-like model.", "At a charge of 0, with one unpaired electron, it has 6 Se at 2.56 Å, where W had 6 Se at 2.52 Å. At a charge of −1, it has 6 Se at 2.56 Å, where W had 6 Se at 2.52 Å.", "The defect's own relaxation in DD-RSH-CAM gained 0.00 eV at +1, 0.00 eV at 0 and 0.00 eV at −1. At a charge of 0 a carrier has a wide orbital, which in so small a cell gains up to 0.15 eV too much by exchange with itself, so it may be bound that much less.", "Each layer's mean position in its plane was held, since in a supercell one defect can make whole layers slide, as it couldn't in a large crystal. Where Nb has a partly filled d or f shell, its levels are less sure, since its starting structures and spins come from semilocal functionals, and a hybrid too can misplace such a shell."]}, "run_times": ["HSE06 single point, with a search for lower states, in our DFT code (54 atoms): 301 s on 8 vCPUs (AMD EPYC).", "HSE06 relaxation, with a search for lower states, in our DFT code, 5 runs (54 atoms): 198 to 712 s each on 8 vCPUs (AMD EPYC).", "HSE06 band edges of the host in our DFT code (6 atoms): 7 s on 16 vCPUs (AMD EPYC).", "HSE06 relaxation of the host's own cell in our DFT code (6 atoms): 26 s on 8 vCPUs (Intel Xeon).", "HSE06 band edges of the host in our DFT code (6 atoms): 41 s on 8 vCPUs (Intel Xeon).", "DD-RSH-CAM single point, with a search for lower states, in our DFT code (54 atoms): 548 s on 8 vCPUs (AMD EPYC).", "DD-RSH-CAM relaxation, with a search for lower states, in our DFT code, 5 runs (54 atoms): 205 to 1,584 s each on 8 vCPUs (AMD EPYC, Intel Xeon).", "DD-RSH-CAM band edges of the host in our DFT code (6 atoms): 7 s on 16 vCPUs (AMD EPYC).", "DD-RSH-CAM relaxation of the host's own cell in our DFT code (6 atoms): 17 s on 8 vCPUs (Intel Xeon).", "DD-RSH-CAM band edges of the host in our DFT code (6 atoms): 17 s on 8 vCPUs (AMD EPYC).", "HSE06 single point of a reference in our DFT code, 2 runs (1 atoms): 14 to 32 s each on 8 vCPUs (AMD EPYC, Intel Xeon).", "r²SCAN+rVV10 single point, with a search for lower states, in our DFT code, 2 runs (54 atoms): 150 to 187 s each on 8 vCPUs (AMD EPYC, Intel Xeon).", "r²SCAN+rVV10 single point of a reference in our DFT code, 2 runs (1 atoms): 3 s each on 8 vCPUs (AMD EPYC)."]}